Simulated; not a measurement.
{"title": "Selective deposition: the packing of a layer of aniline on bare Cu(100)", "series": [{"series": "Selective deposition: a layer of aniline on each surface", "what_changes": "the surface"}, {"series": "Selective deposition: a layer of each inhibitor on bare Cu(100)", "what_changes": "the inhibitor"}], "layer": "a layer of C₆H₆N from aniline, held by N–Cu and C–Cu bonds", "equation": "aniline → C₆H₆N* + ½ H₂", "notation": "A star marks what is bound to the surface.", "method": {"slab": "The slab was cut from the bulk crystal, with 4 atomic layers. The lowest 2 are held at the bulk's places. For this record DFT relaxed all but the 32 held atoms of the slab's 64 (Cu₆₄), in a periodic cell of 10.07 by 10.07 Å at 90° (1.01 nm²) that is 25 Å high.", "dft": "Plane-wave PAW DFT, with a cutoff of 510 eV (around which the plane waves fade out), a 2×2 mesh of k-points shifted from Γ by 0.5 and 0.5 of a step, Gaussian smearing of 0.2 eV and a dipole correction. Each gas is one molecule in a box, at the same cutoff. Structures were converged on r²SCAN+rVV10's own forces, nearly always to 0.04 eV/Å, and to 0.1 unless a doubt says otherwise, by our optimiser, in which a learned potential only chooses the next point. Each energy is then a single point with a search for lower electronic states, magnetic ones included. The values in optB88-vdW, rev-vdW-DF2 and RPBE are such single points on r²SCAN+rVV10's structures, and not those methods' own minima or saddles. RPBE has no dispersion term, so can put a state that dispersion binds, as it does a large adsorbed molecule, far too high.", "form": "Its form is the product of a first reaction on the clean face: scission of its N–H bond. Our rule on r²SCAN+rVV10's rates picked it as the likeliest to last, of the forms that were calculated. The hydrogen that it leaves on the face is taken to go as H₂, with no barrier calculated. The fragment may well go on to lose more, which this layer leaves out.", "search": "Molecules were added one at a time, from 501 starts in all, which the potential PET-MAD (PET-MAD-S 1.6, learned from r²SCAN without spin), with D3(BJ) added, relaxed and ranked. The molecules could change their sites, and evenly spaced starts were tried too. The best were also annealed from 450 K with a second learned potential. At each listed coverage DFT took a few steps from the best few of each search, and relaxed the lowest. A lower packing may exist."}, "known_errors": ["This method's transition states missed our check against measurements: r²SCAN+rVV10 put 18 of 19, mostly of small molecules on silicon and metals, lower against the gas than experiments do, and was off by 0.38 eV on average (76% of their mean size, or 3.7 decades in a rate at 250 °C), and rev-vdW-DF2 by 0.30 eV (59%). A second check judged r²SCAN+rVV10's mean errors by pass marks that we fixed beforehand. Its measurements are mostly of small molecules, and its desorptions mostly of weakly bound ones, near 200 K. The 55 free-energy barriers to desorption from metals were 22% off, mostly too high, which passes, but is no better than guessing one value for all (rev-vdW-DF2 was 30% off, mostly too low, and misses). Without Au and Ag r²SCAN+rVV10's error is 32%, which would miss. The 31 on bare oxides and graphite were 18% off, which passes (rev-vdW-DF2 was 29% off, and misses). The 20 prefactors of desorption were 1.5 decades off, mostly too high, which only just passes, but is no better than guessing one value for all. The 16 free-energy barriers to a first reaction on metals were 26% off, mostly too low, which misses (rev-vdW-DF2 was 26% off, mostly too low, and misses). The 14 free-energy barriers to a layer's decomposition on metals were 51% off, mostly too high, which misses, and is no better than guessing one value for all (rev-vdW-DF2 was 50% off, and misses). The worst was four times too high, in a perfect layer that left its fragments no free site, and 3 more layers gave no value. The 10 chances that a precursor reacts at a collision were 4.2 decades off, too high in 8, which misses, and is no better than guessing one value for all (rev-vdW-DF2 was 4.0 decades off, too high in 8, and misses). About half of those references are our estimates from the dose that saturates a face, whereas the calculation is for its best site. The 12 chances that H₂ or CH₄ reacts at a collision with a metal were 1.6 decades off, too high in 12, which passes (rev-vdW-DF2 was 1.0 decades off, too high in 10, and passes). The 43 full layers' densities were 27% off, which misses. On metals the outcome was right for 42 of 43 molecules that react on heating, and 18 of 27 that leave whole, which misses. Another 5 of its slowest cases hadn't ended. No rate was checked for a precursor of Mo, Ru or Hf, on a native oxide, or for any precursor on a layer.", "Of 30 random early layers that were searched again, twice as hard and from another seed, 28 (nine on conductors) were compared in r²SCAN+rVV10, as the other two had since been given another form. The full layer's count changed in 10 (36%), by one molecule in seven and by two in three, so its density is rough. At the same coverage the mean energy of adding moved by 0.05 eV on average (4% of its mean size), either way. The first molecule's moved by over 0.1 eV in five, and by 0.69 eV (32%) at most.", "Every molecule takes one form, that of the first on the clean face, and counts only if it lies about as close to the face as that. Later reactions, such as further bonds to the face or cross-links, are left out, as are the barriers to adding each molecule. The cell holds a whole number of molecules, so the density comes in steps of 0.99 per nm². A real layer has disorder and gaps that so small a cell can't show.", "Energies are electronic ones, extrapolated to no smearing, with no zero-point, thermal or entropy terms and no spin–orbit coupling. They hold for this slab and coverage, and the slab's size wasn't varied for this case.", "These are calculated steps on ideal slabs, and no forecast of whether or where a film grows, even where the methods agree. A rule that we built on such steps called 22 of 50 published cases of selective deposition rightly (44%), where always saying “no selectivity” gets 25."], "coverages": {"about": "An energy of adding is the equation's, for each molecule that was added since the row before, and is negative where that is favourable. Heights are those of each molecule's top atom above the clean face's four highest heavy atoms. The hidden share and the widest opening (a circle's diameter) are of the molecules' van der Waals spheres, seen from straight above. The spacing is the mean distance to the nearest molecule's foot. Charges are Bader's, for each molecule's largest fragment. All but the energies are r²SCAN+rVV10's.", "in_order": [{"molecules": 0, "per_nm2": 0.0, "dipole_e_Å": 0.01, "work_function_eV": 4.71}, {"molecules": 1, "per_nm2": 1.0, "energy_of_adding_eV": {"r²SCAN+rVV10": -0.98, "rev-vdW-DF2": -0.5, "optB88-vdW": -0.54, "RPBE": 1.09}, "bonds_to_the_face": {"N–Cu": {"for_each_molecule": 2.0, "mean_Å": 1.99}, "C–Cu": {"for_each_molecule": 2.0, "mean_Å": 2.22}}, "heights_Å": [3.0], "spacing_Å": 10.1, "hidden_share": 0.37, "widest_opening_Å": 7.1, "charge_e": -0.53, "dipole_e_Å": 0.51, "work_function_eV": 3.72}, {"molecules": 2, "per_nm2": 2.0, "bonds_to_the_face": {"N–Cu": {"for_each_molecule": 2.0, "mean_Å": 2.0}, "C–Cu": {"for_each_molecule": 2.0, "mean_Å": 2.27}}, "heights_Å": [3.2, 3.2], "spacing_Å": 7.1, "hidden_share": 0.75, "widest_opening_Å": 2.1, "charge_e": -0.59, "dipole_e_Å": 0.72, "work_function_eV": 3.29}, {"molecules": 3, "per_nm2": 3.0, "bonds_to_the_face": {"N–Cu": {"for_each_molecule": 2.0, "mean_Å": 2.06}, "C–Cu": {"for_each_molecule": 1.0, "mean_Å": 2.19}}, "heights_Å": [2.6, 6.1, 6.2], "spacing_Å": 4.2, "hidden_share": 0.8, "widest_opening_Å": 2.9, "charge_e": -0.56, "dipole_e_Å": 0.47, "work_function_eV": 3.75}, {"molecules": 4, "per_nm2": 3.9, "is": "the full layer", "bonds_to_the_face": {"N–Cu": {"for_each_molecule": 2.0, "mean_Å": 2.01}, "C–Cu": {"for_each_molecule": 0.2, "mean_Å": 2.32}}, "heights_Å": [4.6, 6.2, 6.2, 6.3], "spacing_Å": 3.7, "hidden_share": 0.94, "widest_opening_Å": 1.2, "charge_e": -0.52, "dipole_e_Å": 0.45, "work_function_eV": 3.8}, {"molecules": 5, "per_nm2": 4.9, "is": "one more than the full layer", "bonds_to_the_face": {"N–Cu": {"for_each_molecule": 1.8, "mean_Å": 1.99}, "C–Cu": {"for_each_molecule": 0.2, "mean_Å": 2.2}}, "heights_Å": [5.9, 6.2, 6.2, 6.3, 6.8], "spacing_Å": 3.5, "hidden_share": 0.97, "widest_opening_Å": 0.7, "charge_e": -0.49, "dipole_e_Å": 0.48, "work_function_eV": 3.73}]}, "full_layer": {"criterion": "By our own criterion the layer is full once further molecules would each gain over 0.6 eV less than the first, on average. That is, roughly and within bounds of our own, how much more weakly a molecule could bind and still be taken up and stay at 200 °C.", "molecules": 4, "per_nm2": 3.9, "count_by_each_method_among_the_listed_coverages": {"r²SCAN+rVV10": 4, "rev-vdW-DF2": 4, "optB88-vdW": 4, "RPBE": 4}}, "values": [{"quantity": "the energy of adding the first molecule", "eV": {"r²SCAN+rVV10": -0.98, "rev-vdW-DF2": -0.5, "optB88-vdW": -0.54, "RPBE": 1.09}, "agreement": "The slab's 3 methods with dispersion agree on the sign, and span 0.48 eV, or 49% of r²SCAN+rVV10's value. RPBE, without dispersion, has the opposite sign to r²SCAN+rVV10."}, {"quantity": "the mean energy of adding a molecule, up to the full layer", "eV": {"r²SCAN+rVV10": -0.79, "rev-vdW-DF2": -0.51, "optB88-vdW": -0.66, "RPBE": 0.81}, "agreement": "The slab's 3 methods with dispersion agree on the sign, and span 0.28 eV, or 35% of r²SCAN+rVV10's value. RPBE, without dispersion, has the opposite sign to r²SCAN+rVV10."}], "notes": ["On a 4×4 mesh of k-points, r²SCAN+rVV10 moves the first molecule's energy by -0.07 eV (7%).", "On a 4×4 mesh of k-points, r²SCAN+rVV10 moves the full layer's mean energy by -0.04 eV (5%)."], "structure": {"about": "The full layer as r²SCAN+rVV10 relaxed it, in Å, without the hydrogens on carbon. The vacuum lies along +z.", "cell_in_the_plane": [[10.07, 0.0], [0.0, 10.07]], "molecules": ["N 4.72 3.83 12.96; C 5.42 3.98 14.16; C 4.73 4.00 15.39; C 5.42 4.17 16.58; C 6.80 4.32 16.59; C 7.49 4.30 15.39; C 6.81 4.14 14.19; H 3.73 3.74 13.18", "N -1.19 7.49 12.94; C -1.78 8.52 13.64; C -1.34 9.86 13.42; C -1.99 10.94 14.05; C -3.06 10.71 14.90; C -3.45 9.39 15.17; C -2.84 8.32 14.55; H -1.34 6.59 13.41", "N 3.77 7.41 12.96; C 3.63 8.21 14.10; C 3.58 9.61 14.02; C 3.41 10.39 15.15; C 3.27 9.81 16.40; C 3.34 8.42 16.50; C 3.53 7.63 15.37; H 3.80 6.44 13.26", "N 1.20 5.23 12.94; C 1.08 4.56 14.15; C 1.01 5.29 15.36; C 0.89 4.64 16.58; C 0.81 3.25 16.64; C 0.87 2.52 15.46; C 1.01 3.16 14.24; H 1.23 6.23 13.14"], "atoms_of_the_face_that_they_are_bonded_to": "Cu 5.04 5.03 11.39; Cu 5.07 7.60 11.46; Cu 5.07 2.51 11.47; Cu 7.54 7.50 11.38; Cu 7.56 0.06 11.44; Cu -0.05 4.96 11.39; Cu 0.02 7.59 11.40; Cu 2.45 4.97 11.38; Cu 2.54 7.61 11.40"}, "run_times": ["search for a layer's packing with the learned potential PET-MAD and D3(BJ), 6 runs (77 to 142 atoms): 403 to 749 s each on 32 vCPUs (AMD EPYC).", "r²SCAN+rVV10 relaxation, with the learned potential PET-MAD choosing the steps, 3 runs (64 to 103 atoms): 59 to 240 s each on 16 vCPUs (AMD EPYC, Intel Xeon).", "r²SCAN+rVV10 single point, with a search for lower electronic states, 11 runs (64 to 129 atoms): 336 to 1,387 s each on 16 vCPUs (AMD EPYC, Intel Xeon).", "anneals by molecular dynamics, and relaxations with a learned potential, and not DFT, 5 runs (77 to 129 atoms): 65 to 148 s each on one shared H100.", "r²SCAN+rVV10 start of a relaxation, with the learned potential PET-MAD choosing the steps, 23 runs (77 to 129 atoms): 76 to 384 s each on 16 vCPUs (AMD EPYC, Intel Xeon).", "r²SCAN+rVV10 relaxation of a molecule in the DFT code, with the learned potential PET-MAD choosing the steps, 2 runs (2 to 14 atoms): 13 to 44 s each on 8 vCPUs (AMD EPYC).", "r²SCAN+rVV10 single point of a molecule in the DFT code, with a search for lower electronic states, 2 runs (2 to 14 atoms): 14 to 64 s each on 8 vCPUs (AMD EPYC).", "search for a layer's weakest molecule with the learned potential PET-MAD and D3(BJ) (116 atoms): 116 s on 16 vCPUs (AMD EPYC).", "rev-vdW-DF2 single point, with a search for lower electronic states, 7 runs (64 to 129 atoms): 195 to 828 s each on 16 vCPUs (AMD EPYC, Intel Xeon).", "optB88-vdW single point, with a search for lower electronic states, 7 runs (64 to 129 atoms): 201 to 449 s each on 16 vCPUs (AMD EPYC, Intel Xeon).", "RPBE single point, with a search for lower electronic states, 7 runs (64 to 129 atoms): 199 to 789 s each on 16 vCPUs (AMD EPYC, Intel Xeon).", "rev-vdW-DF2 single point of a molecule in the DFT code, with a search for lower electronic states, 2 runs (2 to 14 atoms): 14 to 30 s each on 8 vCPUs (AMD EPYC).", "optB88-vdW single point of a molecule in the DFT code, with a search for lower electronic states, 2 runs (2 to 14 atoms): 14 to 28 s each on 8 vCPUs (AMD EPYC).", "RPBE single point of a molecule in the DFT code, with a search for lower electronic states, 2 runs (2 to 14 atoms): 7 to 15 s each on 8 vCPUs (AMD EPYC)."]}